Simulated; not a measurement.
{"formula": "Ca2CuO3", "space_group": "Immm", "property": "the elastic constants, and the bulk, shear and Young's moduli", "method": {"name": "small strains, starting from the crystal as relaxed in PBEsol", "program": "our DFT code", "run_in": "PBEsol", "as_run": ["Our DFT code strained the relaxed crystal, in PBEsol."], "by_quantity": ["bulk modulus: PBEsol, Hill's mean"], "in_general": "The cell is strained slightly along each independent direction, its atoms are relaxed, and the elastic constants are read from the stresses, in the ground state's own method and magnetic order. The moduli are Hill's means for a dense polycrystal at 0 K. They say how a perfect crystal gives at first, and nothing of when it yields or breaks. Our DFT code, VASP or ABINIT gives the forces and stresses, and our own scripts fit the constants to them. Outside our DFT code they also relax the atoms, and they correct VASP's stress for its cutoff."}, "notes": ["Our DFT code strained the relaxed crystal, in PBEsol."], "values": {"bulk_modulus_in_GPa": 123, "shear_modulus_in_GPa": 68, "Young's_modulus_in_GPa": 173}, "structure": {"cell": {"a": 3.233, "b": 3.776, "c": 12.005}, "sites": [["Ca", "4i", 0, 0, 0.351], ["Cu", "2a", 0, 0, 0], ["O", "2d", 0.5, 0, 0.5], ["O", "4i", 0, 0, 0.1605]], "relaxed_in": "PBEsol", "starting_structure": "a measured one from the Crystallography Open Database"}, "notes_on_the_results": {"notes": ["Elastic constants in GPa (atoms relaxed under strains of about 1%, x along a and y in the plane of a and b, averaged over magnetic domains): C₁₁ = 185, C₁₂ = 36.4, C₁₃ = 51.6, C₂₂ = 272, C₂₃ = 120, C₃₃ = 279, C₄₄ = 104, C₅₅ = 47.9, C₆₆ = 40.0.", "A polycrystal, by Hill's mean: bulk modulus 123 GPa, shear modulus 68.3 GPa, Young's modulus 173 GPa, Poisson's ratio 0.27."]}, "run_times": {"this_calculation": ["Our DFT code, PBEsol relaxation in a fixed cell for the elastic constants, 9 runs (12 atoms, 12×12×12 k-mesh, spin-polarised): from 48 s (3 steps) to 8.3 min (5 steps) on 16 vCPUs, summing to 27 min."]}}